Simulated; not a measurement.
{"material": "amorphous Hf₀.₇Ge₀.₃O₁.₄₅N₀.₃₆ on 4H-SiC", "family": "amorphous insulators on GaN and silicon carbide", "design": {"channel": "4H-SiC", "host": "Hf", "guest": "Ge", "share": 0.3, "nitrogen": 0.2}, "what": "one periodic stack of amorphous Hf₀.₇Ge₀.₃O₁.₄₅N₀.₃₆ and 4H-SiC(0001), with two interfaces", "formula": "Hf26C120Ge11H24N16O62Si120", "method": "Quenched from the melt with the learned potential PET-MAD, and partly relaxed in r²SCAN with the channel's inner planes held. The barriers use this stack's line-up, HSE06 edges for the channel, and dielectric-dependent PBE0 edges for the vibrating glass. The channel is two mirrored halves, whose backs are capped with hydrogen and face each other across a gap.", "check_against_measurements": {"summary": "Barriers for holes were compared with 18 photoemission values from three groups, mostly of simple oxides on GaN. A change of insulator within one group's values was 0.63 eV off, against 1.03 eV for predicting no change, but among the metal oxides alone it was hardly better than predicting no change. Barriers for electrons failed the same check (1.6 eV off, no better than no change), and oxynitrides, the interface's own dipole and the other properties are unchecked.", "properties": {"barrier for holes": {"bar": "missed, with an error in a change of 0.63 eV, where 0.5 was allowed and predicting no change gives 1.03", "least_change_taken_as_resolved": "0.65 eV"}}, "failed": {"barrier for electrons": "an error in a change of 1.63 eV, against a bar of 0.50 and 1.60 for predicting no change"}}, "known_limit": "Against 12 measured cases on GaN and SiC, ten of this method's conduction edges were within about 0.8 eV, as often high as low. MgO's was about 3 eV too low, and that of an oxide of Al and Ti 1.5 eV too high. So a change in the barrier for electrons between insulators was no better than predicting none.", "caveats": ["By our own rule, a cell is partly crystallised if its cations' strongest Bragg peak is over half a perfect crystal's. Glassy ones have 0.15 to 0.4 of it, and some lie between.", "The hybrid's gaps of these glasses can miss those of real films by about 2 eV either way. Silica's is 9.9 eV against a measured 8.9 (Afanas'ev and Stesmans, 2000), and MgO's barriers on GaN are 2.3 eV for holes and 0.1 for electrons, against a measured 1.2 and 2.8 (Supardan and colleagues, 2019)."], "against_photoemission": "This very pair wasn't compared. In the check's HfO₂ on 4H-SiC, the insulator's conduction edge over the channel's valence edge is 0.23 eV above one group's measured value, and the barrier for holes is 0.57 eV above one group's measured value. Nitrogen moves the valence edge, and this design may miss by another amount.", "quench_ps": 13.8, "partly_crystallised": false, "strongest_bragg_peak_of_the_cations": 0.27, "barriers_ev": {"electrons": 0.613, "holes": 1.141}, "r2scan_gap_at_one_k_point_ev": 0.04, "largest_force_left_ev_angstrom": 0.603, "structure_from_learned_potential": {"lattice_angstrom": [[9.228, 5.328, 0.0], [-9.228, 5.328, 0.0], [0.0, 0.0, 45.731]], "sites_fractional": [["Si", 0.9998, 0.4992, 0.5988], ["Si", 0.1513, 0.824, 0.6009], ["Si", 0.9988, 0.0021, 0.5981], ["Si", 0.1718, 0.3335, 0.6004], ["Si", 0.3326, 0.6687, 0.5992], ["Si", 0.3313, 0.1666, 0.5989], ["Si", 0.4994, 0.5025, 0.5987], ["Si", 0.6649, 0.8383, 0.601], ["Si", 0.4997, 0.0052, 0.6012], ["Si", 0.6646, 0.3331, 0.5998], ["Si", 0.8292, 0.6697, 0.5999], ["Si", 0.8317, 0.1685, 0.6022], ["C", 0.1651, 0.6665, 0.5852], ["C", 0.327, 0.9955, 0.587], ["C", 0.1666, 0.1667, 0.5848], ["C", 0.333, 0.5024, 0.5852], ["C", 0.4996, 0.8376, 0.5862], ["C", 0.4991, 0.3344, 0.5853], ["C", 0.6649, 0.6711, 0.5858], ["C", 0.831, 0.0021, 0.5863], ["C", 0.6658, 0.1679, 0.5857], ["C", 0.8314, 0.5019, 0.586], ["C", 0.9951, 0.8333, 0.5849], ["C", 0.0013, 0.3316, 0.5865], ["Si", 0.1667, 0.6669, 0.5444], ["Si", 0.332, 0.9986, 0.5452], ["Si", 0.1667, 0.1668, 0.5441], ["Si", 0.3329, 0.5004, 0.5443], ["Si", 0.5003, 0.8346, 0.5449], ["Si", 0.5, 0.3334, 0.5443], ["Si", 0.6665, 0.668, 0.5446], ["Si", 0.8322, 0.0004, 0.5449], ["Si", 0.6666, 0.1666, 0.5448], ["Si", 0.8326, 0.5001, 0.5447], ["Si", 0.9994, 0.8331, 0.5442], ["Si", 0.0002, 0.3325, 0.5451], ["C", 0.1667, 0.5, 0.5305], ["C", 0.3333, 0.8333, 0.5305], ["C", 0.1667, 1.0, 0.5305], ["C", 0.3333, 0.3333, 0.5305], ["C", 0.5, 0.6667, 0.5305], ["C", 0.5, 0.1667, 0.5305], ["C", 0.6667, 0.5, 0.5305], ["C", 0.8333, 0.8333, 0.5305], ["C", 0.6667, 1.0, 0.5305], ["C", 0.8333, 0.3333, 0.5305], ["C", 0.0, 0.6667, 0.5305], ["C", 0.0, 0.1667, 0.5305], ["Si", 0.1667, 0.5, 0.4891], ["Si", 0.3333, 0.8333, 0.4891], ["Si", 0.1667, 1.0, 0.4891], ["Si", 0.3333, 0.3333, 0.4891], ["Si", 0.5, 0.6667, 0.4891], ["Si", 0.5, 0.1667, 0.4891], ["Si", 0.6667, 0.5, 0.4891], ["Si", 0.8333, 0.8333, 0.4891], ["Si", 0.6667, 1.0, 0.4891], ["Si", 0.8333, 0.3333, 0.4891], ["Si", 0.0, 0.6667, 0.4891], ["Si", 0.0, 0.1667, 0.4891], ["C", 0.1667, 0.6667, 0.4753], ["C", 0.3333, 0.0, 0.4753], ["C", 0.1667, 0.1667, 0.4753], ["C", 0.3333, 0.5, 0.4753], ["C", 0.5, 0.8333, 0.4753], ["C", 0.5, 0.3333, 0.4753], ["C", 0.6667, 0.6667, 0.4753], ["C", 0.8333, 0.0, 0.4753], ["C", 0.6667, 0.1667, 0.4753], ["C", 0.8333, 0.5, 0.4753], ["C", 0.0, 0.8333, 0.4753], ["C", 0.0, 0.3333, 0.4753], ["Si", 0.1667, 0.6667, 0.4341], ["Si", 0.3333, 0.0, 0.4341], ["Si", 0.1667, 0.1667, 0.4341], ["Si", 0.3333, 0.5, 0.4341], ["Si", 0.5, 0.8333, 0.4341], ["Si", 0.5, 0.3333, 0.4341], ["Si", 0.6667, 0.6667, 0.4341], ["Si", 0.8333, 0.0, 0.4341], ["Si", 0.6667, 0.1667, 0.4341], ["Si", 0.8333, 0.5, 0.4341], ["Si", 0.0, 0.8333, 0.4341], ["Si", 0.0, 0.3333, 0.4341], ["C", 1.0, 0.5, 0.4204], ["C", 0.1667, 0.8333, 0.4204], ["C", 0.0, 0.0, 0.4204], ["C", 0.1667, 0.3333, 0.4204], ["C", 0.3333, 0.6667, 0.4204], ["C", 0.3333, 0.1667, 0.4204], ["C", 0.5, 0.5, 0.4204], ["C", 0.6667, 0.8333, 0.4204], ["C", 0.5, 1.0, 0.4204], ["C", 0.6667, 0.3333, 0.4204], ["C", 0.8333, 0.6667, 0.4204], ["C", 0.8333, 0.1667, 0.4204], ["Si", 1.0, 0.5, 0.379], ["Si", 0.1667, 0.8333, 0.379], ["Si", 0.0, 0.0, 0.379], ["Si", 0.1667, 0.3333, 0.379], ["Si", 0.3333, 0.6667, 0.379], ["Si", 0.3333, 0.1667, 0.379], ["Si", 0.5, 0.5, 0.379], ["Si", 0.6667, 0.8333, 0.379], ["Si", 0.5, 1.0, 0.379], ["Si", 0.6667, 0.3333, 0.379], ["Si", 0.8333, 0.6667, 0.379], ["Si", 0.8333, 0.1667, 0.379], ["C", 0.1667, 0.6667, 0.3652], ["C", 0.3333, 0.0, 0.3652], ["C", 0.1667, 0.1667, 0.3652], ["C", 0.3333, 0.5, 0.3652], ["C", 0.5, 0.8333, 0.3652], ["C", 0.5, 0.3333, 0.3652], ["C", 0.6667, 0.6667, 0.3652], ["C", 0.8333, 0.0, 0.3652], ["C", 0.6667, 0.1667, 0.3652], ["C", 0.8333, 0.5, 0.3652], ["C", 0.0, 0.8333, 0.3652], ["C", 0.0, 0.3333, 0.3652], ["H", 0.1667, 0.6667, 0.3418], ["H", 0.3333, 0.0, 0.3418], ["H", 0.1667, 0.1667, 0.3418], ["H", 0.3333, 0.5, 0.3418], ["H", 0.5, 0.8333, 0.3418], ["H", 0.5, 0.3333, 0.3418], ["H", 0.6667, 0.6667, 0.3418], ["H", 0.8333, 0.0, 0.3418], ["H", 0.6667, 0.1667, 0.3418], ["H", 0.8333, 0.5, 0.3418], ["H", 0.0, 0.8333, 0.3418], ["H", 0.0, 0.3333, 0.3418], ["Si", 0.9995, 0.5056, 0.0013], ["Si", 0.1691, 0.8354, 0.9994], ["Si", 0.002, 0.0015, 0.0004], ["Si", 0.1672, 0.3379, 0.9998], ["Si", 0.3341, 0.6692, 0.9997], ["Si", 0.34, 0.1766, 0.9997], ["Si", 0.5008, 0.5046, 0.9991], ["Si", 0.6688, 0.8374, 0.0001], ["Si", 0.5075, 0.0084, 0.9977], ["Si", 0.6691, 0.3359, 0.9992], ["Si", 0.8337, 0.6712, 0.9984], ["Si", 0.8381, 0.1714, 0.0008], ["C", 0.1695, 0.6713, 0.0145], ["C", 0.3367, 0.0048, 0.0125], ["C", 0.1684, 0.1702, 0.0137], ["C", 0.3343, 0.5032, 0.0138], ["C", 0.5011, 0.8376, 0.0127], ["C", 0.5043, 0.3397, 0.0141], ["C", 0.6672, 0.6697, 0.0136], ["C", 0.8361, 0.0027, 0.0144], ["C", 0.6704, 0.1705, 0.0141], ["C", 0.8322, 0.5044, 0.0137], ["C", 0.0024, 0.8349, 0.0138], ["C", 0.0026, 0.3391, 0.0146], ["Si", 0.1674, 0.6677, 0.0551], ["Si", 0.3341, 0.0008, 0.0542], ["Si", 0.167, 0.1672, 0.0548], ["Si", 0.3335, 0.5005, 0.0548], ["Si", 0.5001, 0.8343, 0.0543], ["Si", 0.5009, 0.3346, 0.0547], ["Si", 0.6667, 0.6668, 0.0546], ["Si", 0.8337, 0.0002, 0.0551], ["Si", 0.6669, 0.1671, 0.0548], ["Si", 0.8325, 0.5007, 0.0547], ["Si", 0.0003, 0.8332, 0.0547], ["Si", 0.0005, 0.3343, 0.0552], ["C", 0.1667, 0.5, 0.0687], ["C", 0.3333, 0.8333, 0.0687], ["C", 0.1667, 1.0, 0.0687], ["C", 0.3333, 0.3333, 0.0687], ["C", 0.5, 0.6667, 0.0687], ["C", 0.5, 0.1667, 0.0687], ["C", 0.6667, 0.5, 0.0687], ["C", 0.8333, 0.8333, 0.0687], ["C", 0.6667, 1.0, 0.0687], ["C", 0.8333, 0.3333, 0.0687], ["C", 0.0, 0.6667, 0.0687], ["C", 0.0, 0.1667, 0.0687], ["Si", 0.1667, 0.5, 0.1101], ["Si", 0.3333, 0.8333, 0.1101], ["Si", 0.1667, 1.0, 0.1101], ["Si", 0.3333, 0.3333, 0.1101], ["Si", 0.5, 0.6667, 0.1101], ["Si", 0.5, 0.1667, 0.1101], ["Si", 0.6667, 0.5, 0.1101], ["Si", 0.8333, 0.8333, 0.1101], ["Si", 0.6667, 1.0, 0.1101], ["Si", 0.8333, 0.3333, 0.1101], ["Si", 0.0, 0.6667, 0.1101], ["Si", 0.0, 0.1667, 0.1101], ["C", 0.1667, 0.6667, 0.1239], ["C", 0.3333, 0.0, 0.1239], ["C", 0.1667, 0.1667, 0.1239], ["C", 0.3333, 0.5, 0.1239], ["C", 0.5, 0.8333, 0.1239], ["C", 0.5, 0.3333, 0.1239], ["C", 0.6667, 0.6667, 0.1239], ["C", 0.8333, 0.0, 0.1239], ["C", 0.6667, 0.1667, 0.1239], ["C", 0.8333, 0.5, 0.1239], ["C", 0.0, 0.8333, 0.1239], ["C", 0.0, 0.3333, 0.1239], ["Si", 0.1667, 0.6667, 0.1652], ["Si", 0.3333, 0.0, 0.1652], ["Si", 0.1667, 0.1667, 0.1652], ["Si", 0.3333, 0.5, 0.1652], ["Si", 0.5, 0.8333, 0.1652], ["Si", 0.5, 0.3333, 0.1652], ["Si", 0.6667, 0.6667, 0.1652], ["Si", 0.8333, 0.0, 0.1652], ["Si", 0.6667, 0.1667, 0.1652], ["Si", 0.8333, 0.5, 0.1652], ["Si", 0.0, 0.8333, 0.1652], ["Si", 0.0, 0.3333, 0.1652], ["C", 1.0, 0.5, 0.1788], ["C", 0.1667, 0.8333, 0.1788], ["C", 0.0, 0.0, 0.1788], ["C", 0.1667, 0.3333, 0.1788], ["C", 0.3333, 0.6667, 0.1788], ["C", 0.3333, 0.1667, 0.1788], ["C", 0.5, 0.5, 0.1788], ["C", 0.6667, 0.8333, 0.1788], ["C", 0.5, 1.0, 0.1788], ["C", 0.6667, 0.3333, 0.1788], ["C", 0.8333, 0.6667, 0.1788], ["C", 0.8333, 0.1667, 0.1788], ["Si", 1.0, 0.5, 0.2202], ["Si", 0.1667, 0.8333, 0.2202], ["Si", 0.0, 0.0, 0.2202], ["Si", 0.1667, 0.3333, 0.2202], ["Si", 0.3333, 0.6667, 0.2202], ["Si", 0.3333, 0.1667, 0.2202], ["Si", 0.5, 0.5, 0.2202], ["Si", 0.6667, 0.8333, 0.2202], ["Si", 0.5, 1.0, 0.2202], ["Si", 0.6667, 0.3333, 0.2202], ["Si", 0.8333, 0.6667, 0.2202], ["Si", 0.8333, 0.1667, 0.2202], ["C", 0.1667, 0.6667, 0.234], ["C", 0.3333, 0.0, 0.234], ["C", 0.1667, 0.1667, 0.234], ["C", 0.3333, 0.5, 0.234], ["C", 0.5, 0.8333, 0.234], ["C", 0.5, 0.3333, 0.234], ["C", 0.6667, 0.6667, 0.234], ["C", 0.8333, 0.0, 0.234], ["C", 0.6667, 0.1667, 0.234], ["C", 0.8333, 0.5, 0.234], ["C", 0.0, 0.8333, 0.234], ["C", 0.0, 0.3333, 0.234], ["H", 0.1667, 0.6667, 0.2574], ["H", 0.3333, 0.0, 0.2574], ["H", 0.1667, 0.1667, 0.2574], ["H", 0.3333, 0.5, 0.2574], ["H", 0.5, 0.8333, 0.2574], ["H", 0.5, 0.3333, 0.2574], ["H", 0.6667, 0.6667, 0.2574], ["H", 0.8333, 0.0, 0.2574], ["H", 0.6667, 0.1667, 0.2574], ["H", 0.8333, 0.5, 0.2574], ["H", 0.0, 0.8333, 0.2574], ["H", 0.0, 0.3333, 0.2574], ["Ge", 0.0242, 0.0202, 0.6701], ["Hf", 0.922, 0.9948, 0.7305], ["O", 0.9848, 0.2305, 0.8702], ["O", 0.9973, 0.3573, 0.6899], ["Ge", 0.6819, 0.748, 0.8653], ["O", 0.7891, 0.8443, 0.7551], ["Hf", 0.824, 0.5403, 0.8296], ["Hf", 0.0129, 0.3545, 0.7313], ["Ge", 0.3162, 0.3212, 0.6635], ["O", 0.3813, 0.3133, 0.7906], ["O", 0.0037, 0.9928, 0.9647], ["O", 0.1788, 0.4968, 0.8672], ["O", 0.1952, 0.3271, 0.6351], ["O", 0.8705, 0.0197, 0.6875], ["O", 0.0762, 0.5299, 0.7569], ["N", 0.0577, 0.8944, 0.9036], ["Hf", 0.8565, 0.3591, 0.6628], ["O", 0.2188, 0.7313, 0.8987], ["O", 0.1688, 0.1783, 0.6839], ["O", 0.5268, 0.0288, 0.9628], ["O", 0.8578, 0.1779, 0.9661], ["O", 0.9981, 0.0015, 0.6332], ["O", 0.661, 0.3244, 0.6355], ["N", 0.0093, 0.8639, 0.6898], ["O", 0.6297, 0.1302, 0.7831], ["O", 0.2577, 0.465, 0.8128], ["Hf", 0.6056, 0.6703, 0.7416], ["O", 0.4759, 0.8185, 0.6807], ["Hf", 0.2821, 0.5772, 0.7746], ["O", 0.2011, 0.3783, 0.7507], ["O", 0.964, 0.6968, 0.8001], ["O", 0.2149, 0.9868, 0.7953], ["O", 0.6694, 0.7365, 0.904], ["Hf", 0.1911, 0.3353, 0.8475], ["Hf", 0.2119, 0.928, 0.7186], ["O", 0.1688, 0.8303, 0.9631], ["Hf", 0.9967, 0.2343, 0.9333], ["O", 0.4934, 0.6247, 0.7826], ["Hf", 0.8974, 0.5545, 0.7615], ["O", 0.4572, 0.1769, 0.8288], ["O", 0.6377, 0.9648, 0.7189], ["Ge", 0.7207, 0.4971, 0.8916], ["N", 0.1372, 0.106, 0.8429], ["Ge", 0.9521, 0.714, 0.6628], ["N", 0.2521, 0.8956, 0.8519], ["N", 0.1726, 0.2018, 0.9156], ["O", 0.1635, 0.3383, 0.9643], ["Ge", 0.9415, 0.9871, 0.8192], ["O", 0.6782, 0.8431, 0.9649], ["O", 0.6557, 0.1936, 0.6858], ["Ge", 0.4329, 0.8383, 0.7188], ["Ge", 0.4889, 0.1727, 0.6597], ["Ge", 0.1528, 0.8053, 0.7876], ["N", 0.3643, 0.0411, 0.9147], ["Hf", 0.379, 0.3464, 0.9339], ["O", 0.6562, 0.8445, 0.6373], ["Hf", 0.9411, 0.3878, 0.8798], ["O", 0.5227, 0.7071, 0.8454], ["O", 0.9943, 0.4933, 0.6338], ["N", 0.693, 0.5862, 0.8574], ["N", 0.518, 0.2506, 0.7462], ["O", 0.8765, 0.0253, 0.9165], ["Ge", 0.2342, 0.9042, 0.8905], ["O", 0.8202, 0.6817, 0.6353], ["Hf", 0.1614, 0.64, 0.9393], ["Hf", 0.5669, 0.2755, 0.7928], ["O", 0.8585, 0.5432, 0.6816], ["Hf", 0.6837, 0.0143, 0.6681], ["O", 0.6441, 0.4944, 0.8039], ["O", 0.6662, 0.3273, 0.9642], ["O", 0.3408, 0.6805, 0.635], ["O", 0.143, 0.0692, 0.7386], ["N", 0.4022, 0.9651, 0.7386], ["Hf", 0.6254, 0.4034, 0.7139], ["O", 0.8086, 0.4102, 0.7949], ["N", 0.119, 0.7918, 0.6379], ["O", 0.3207, 0.6644, 0.964], ["O", 0.7474, 0.5814, 0.7411], ["O", 0.0011, 0.5229, 0.9666], ["N", 0.8469, 0.9088, 0.8535], ["O", 0.0822, 0.7769, 0.7512], ["O", 0.8952, 0.1533, 0.7448], ["Hf", 0.1881, 0.0221, 0.9381], ["O", 0.2281, 0.7561, 0.6999], ["Hf", 0.4914, 0.5248, 0.822], ["O", 0.5455, 0.3503, 0.9111], ["Hf", 0.6299, 0.1298, 0.7416], ["O", 0.487, 0.5036, 0.9638], ["N", 0.4761, 0.3155, 0.6804], ["Hf", 0.2272, 0.6856, 0.8468], ["O", 0.5015, 0.5104, 0.6339], ["O", 0.6364, 0.6934, 0.6979], ["N", 0.4964, 0.0142, 0.6392], ["O", 0.4098, 0.6854, 0.7373], ["O", 0.3857, 0.3958, 0.8564], ["Ge", 0.2738, 0.0535, 0.8316], ["Hf", 0.3256, 0.2759, 0.7501], ["O", 0.832, 0.6889, 0.9633], ["Hf", 0.5867, 0.1852, 0.9309], ["N", 0.2467, 0.7179, 0.8017], ["Hf", 0.5025, 0.6471, 0.665], ["O", 0.3372, 0.4793, 0.6814], ["O", 0.4764, 0.4565, 0.7306], ["O", 0.8094, 0.3635, 0.7346], ["O", 0.3383, 0.0177, 0.681], ["N", 0.8195, 0.1686, 0.6391], ["N", 0.3483, 0.1952, 0.963], ["O", 0.0581, 0.4413, 0.9184], ["Hf", 0.3034, 0.8308, 0.6592], ["O", 0.7592, 0.3798, 0.8613], ["Hf", 0.8063, 0.8285, 0.9367], ["Hf", 0.0149, 0.041, 0.8833], ["O", 0.3397, 0.1761, 0.6346], ["O", 0.013, 0.5811, 0.8513], ["O", 0.7793, 0.2461, 0.9108]]}, "structure_after_r2scan": {"lattice_angstrom": [[9.228, 5.328, 0.0], [-9.228, 5.328, 0.0], [0.0, 0.0, 45.731]], "sites_fractional": [["Si", 0.0007, 0.4975, 0.5985], ["Si", 0.1524, 0.8228, 0.6006], ["Si", 0.9999, 0.9996, 0.5977], ["Si", 0.1724, 0.3311, 0.6], ["Si", 0.3336, 0.6652, 0.599], ["Si", 0.3319, 0.1644, 0.5986], ["Si", 0.4998, 0.4989, 0.5986], ["Si", 0.6652, 0.8346, 0.6006], ["Si", 0.4999, 0.0013, 0.6009], ["Si", 0.6663, 0.331, 0.5999], ["Si", 0.8302, 0.6671, 0.5998], ["Si", 0.833, 0.1659, 0.6011], ["C", 0.1661, 0.6642, 0.5853], ["C", 0.3274, 0.9936, 0.5869], ["C", 0.1667, 0.1642, 0.5846], ["C", 0.3334, 0.4992, 0.5851], ["C", 0.4996, 0.8341, 0.586], ["C", 0.4996, 0.3315, 0.5854], ["C", 0.665, 0.6675, 0.586], ["C", 0.8312, 0.9987, 0.586], ["C", 0.6651, 0.1649, 0.5855], ["C", 0.832, 0.4995, 0.5861], ["C", 0.9949, 0.8307, 0.5848], ["C", 0.0017, 0.3297, 0.5863], ["Si", 0.167, 0.6668, 0.5443], ["Si", 0.3322, 0.9984, 0.545], ["Si", 0.167, 0.1667, 0.544], ["Si", 0.3332, 0.5001, 0.5443], ["Si", 0.5005, 0.8342, 0.5447], ["Si", 0.5005, 0.3332, 0.5443], ["Si", 0.6668, 0.6676, 0.5446], ["Si", 0.8325, 0.0, 0.5446], ["Si", 0.6668, 0.1664, 0.5446], ["Si", 0.8329, 0.5, 0.5447], ["Si", 0.9995, 0.8328, 0.5441], ["Si", 0.0006, 0.3324, 0.5448], ["C", 0.1667, 0.5, 0.5305], ["C", 0.3333, 0.8333, 0.5305], ["C", 0.1667, 1.0, 0.5305], ["C", 0.3333, 0.3333, 0.5305], ["C", 0.5, 0.6667, 0.5305], ["C", 0.5, 0.1667, 0.5305], ["C", 0.6667, 0.5, 0.5305], ["C", 0.8333, 0.8333, 0.5305], ["C", 0.6667, 1.0, 0.5305], ["C", 0.8333, 0.3333, 0.5305], ["C", 0.0, 0.6667, 0.5305], ["C", 0.0, 0.1667, 0.5305], ["Si", 0.1667, 0.5, 0.4891], ["Si", 0.3333, 0.8333, 0.4891], ["Si", 0.1667, 1.0, 0.4891], ["Si", 0.3333, 0.3333, 0.4891], ["Si", 0.5, 0.6667, 0.4891], ["Si", 0.5, 0.1667, 0.4891], ["Si", 0.6667, 0.5, 0.4891], ["Si", 0.8333, 0.8333, 0.4891], ["Si", 0.6667, 1.0, 0.4891], ["Si", 0.8333, 0.3333, 0.4891], ["Si", 0.0, 0.6667, 0.4891], ["Si", 0.0, 0.1667, 0.4891], ["C", 0.1667, 0.6667, 0.4753], ["C", 0.3333, 0.0, 0.4753], ["C", 0.1667, 0.1667, 0.4753], ["C", 0.3333, 0.5, 0.4753], ["C", 0.5, 0.8333, 0.4753], ["C", 0.5, 0.3333, 0.4753], ["C", 0.6667, 0.6667, 0.4753], ["C", 0.8333, 0.0, 0.4753], ["C", 0.6667, 0.1667, 0.4753], ["C", 0.8333, 0.5, 0.4753], ["C", 0.0, 0.8333, 0.4753], ["C", 0.0, 0.3333, 0.4753], ["Si", 0.1667, 0.6667, 0.4341], ["Si", 0.3333, 0.0, 0.4341], ["Si", 0.1667, 0.1667, 0.4341], ["Si", 0.3333, 0.5, 0.4341], ["Si", 0.5, 0.8333, 0.4341], ["Si", 0.5, 0.3333, 0.4341], ["Si", 0.6667, 0.6667, 0.4341], ["Si", 0.8333, 0.0, 0.4341], ["Si", 0.6667, 0.1667, 0.4341], ["Si", 0.8333, 0.5, 0.4341], ["Si", 0.0, 0.8333, 0.4341], ["Si", 0.0, 0.3333, 0.4341], ["C", 1.0, 0.5, 0.4204], ["C", 0.1667, 0.8333, 0.4204], ["C", 0.0, 0.0, 0.4204], ["C", 0.1667, 0.3333, 0.4204], ["C", 0.3333, 0.6667, 0.4204], ["C", 0.3333, 0.1667, 0.4204], ["C", 0.5, 0.5, 0.4204], ["C", 0.6667, 0.8333, 0.4204], ["C", 0.5, 1.0, 0.4204], ["C", 0.6667, 0.3333, 0.4204], ["C", 0.8333, 0.6667, 0.4204], ["C", 0.8333, 0.1667, 0.4204], ["Si", 1.0, 0.5, 0.379], ["Si", 0.1667, 0.8333, 0.379], ["Si", 0.0, 0.0, 0.379], ["Si", 0.1667, 0.3333, 0.379], ["Si", 0.3333, 0.6667, 0.379], ["Si", 0.3333, 0.1667, 0.379], ["Si", 0.5, 0.5, 0.379], ["Si", 0.6667, 0.8333, 0.379], ["Si", 0.5, 1.0, 0.379], ["Si", 0.6667, 0.3333, 0.379], ["Si", 0.8333, 0.6667, 0.379], ["Si", 0.8333, 0.1667, 0.379], ["C", 0.1667, 0.6667, 0.3652], ["C", 0.3333, 0.0, 0.3652], ["C", 0.1667, 0.1667, 0.3652], ["C", 0.3333, 0.5, 0.3652], ["C", 0.5, 0.8333, 0.3652], ["C", 0.5, 0.3333, 0.3652], ["C", 0.6667, 0.6667, 0.3652], ["C", 0.8333, 0.0, 0.3652], ["C", 0.6667, 0.1667, 0.3652], ["C", 0.8333, 0.5, 0.3652], ["C", 0.0, 0.8333, 0.3652], ["C", 0.0, 0.3333, 0.3652], ["H", 0.1667, 0.6667, 0.3418], ["H", 0.3333, 0.0, 0.3418], ["H", 0.1667, 0.1667, 0.3418], ["H", 0.3333, 0.5, 0.3418], ["H", 0.5, 0.8333, 0.3418], ["H", 0.5, 0.3333, 0.3418], ["H", 0.6667, 0.6667, 0.3418], ["H", 0.8333, 0.0, 0.3418], ["H", 0.6667, 0.1667, 0.3418], ["H", 0.8333, 0.5, 0.3418], ["H", 0.0, 0.8333, 0.3418], ["H", 0.0, 0.3333, 0.3418], ["Si", 0.9995, 0.502, 0.0013], ["Si", 0.1698, 0.8313, 0.0005], ["Si", 0.0042, 0.0018, 0.0002], ["Si", 0.1711, 0.3363, 0.0003], ["Si", 0.3348, 0.6662, 0.9998], ["Si", 0.3403, 0.1738, 0.0001], ["Si", 0.503, 0.5042, 0.9998], ["Si", 0.6693, 0.8361, 0.0003], ["Si", 0.5077, 0.0049, 0.9988], ["Si", 0.6693, 0.3342, 0.9994], ["Si", 0.8351, 0.6702, 0.9986], ["Si", 0.8391, 0.1696, 0.0007], ["C", 0.1692, 0.6673, 0.0144], ["C", 0.3367, 0.002, 0.0125], ["C", 0.1696, 0.1687, 0.0137], ["C", 0.3357, 0.5018, 0.0139], ["C", 0.501, 0.8346, 0.0128], ["C", 0.5045, 0.3377, 0.0139], ["C", 0.6689, 0.669, 0.0136], ["C", 0.8371, 0.0013, 0.014], ["C", 0.6713, 0.1689, 0.014], ["C", 0.833, 0.5026, 0.0133], ["C", 0.0038, 0.8343, 0.0133], ["C", 0.0044, 0.3368, 0.0141], ["Si", 0.1674, 0.667, 0.0552], ["Si", 0.3342, 0.0006, 0.0544], ["Si", 0.1672, 0.1671, 0.0549], ["Si", 0.3338, 0.5004, 0.055], ["Si", 0.5002, 0.8337, 0.0545], ["Si", 0.5011, 0.3344, 0.0548], ["Si", 0.6672, 0.6668, 0.0547], ["Si", 0.8342, 0.0002, 0.055], ["Si", 0.6676, 0.1672, 0.0548], ["Si", 0.8327, 0.5006, 0.0547], ["Si", 0.0006, 0.8334, 0.0547], ["Si", 0.0011, 0.3341, 0.0551], ["C", 0.1667, 0.5, 0.0687], ["C", 0.3333, 0.8333, 0.0687], ["C", 0.1667, 1.0, 0.0687], ["C", 0.3333, 0.3333, 0.0687], ["C", 0.5, 0.6667, 0.0687], ["C", 0.5, 0.1667, 0.0687], ["C", 0.6667, 0.5, 0.0687], ["C", 0.8333, 0.8333, 0.0687], ["C", 0.6667, 1.0, 0.0687], ["C", 0.8333, 0.3333, 0.0687], ["C", 0.0, 0.6667, 0.0687], ["C", 0.0, 0.1667, 0.0687], ["Si", 0.1667, 0.5, 0.1101], ["Si", 0.3333, 0.8333, 0.1101], ["Si", 0.1667, 1.0, 0.1101], ["Si", 0.3333, 0.3333, 0.1101], ["Si", 0.5, 0.6667, 0.1101], ["Si", 0.5, 0.1667, 0.1101], ["Si", 0.6667, 0.5, 0.1101], ["Si", 0.8333, 0.8333, 0.1101], ["Si", 0.6667, 1.0, 0.1101], ["Si", 0.8333, 0.3333, 0.1101], ["Si", 0.0, 0.6667, 0.1101], ["Si", 0.0, 0.1667, 0.1101], ["C", 0.1667, 0.6667, 0.1239], ["C", 0.3333, 0.0, 0.1239], ["C", 0.1667, 0.1667, 0.1239], ["C", 0.3333, 0.5, 0.1239], ["C", 0.5, 0.8333, 0.1239], ["C", 0.5, 0.3333, 0.1239], ["C", 0.6667, 0.6667, 0.1239], ["C", 0.8333, 0.0, 0.1239], ["C", 0.6667, 0.1667, 0.1239], ["C", 0.8333, 0.5, 0.1239], ["C", 0.0, 0.8333, 0.1239], ["C", 0.0, 0.3333, 0.1239], ["Si", 0.1667, 0.6667, 0.1652], ["Si", 0.3333, 0.0, 0.1652], ["Si", 0.1667, 0.1667, 0.1652], ["Si", 0.3333, 0.5, 0.1652], ["Si", 0.5, 0.8333, 0.1652], ["Si", 0.5, 0.3333, 0.1652], ["Si", 0.6667, 0.6667, 0.1652], ["Si", 0.8333, 0.0, 0.1652], ["Si", 0.6667, 0.1667, 0.1652], ["Si", 0.8333, 0.5, 0.1652], ["Si", 0.0, 0.8333, 0.1652], ["Si", 0.0, 0.3333, 0.1652], ["C", 1.0, 0.5, 0.1788], ["C", 0.1667, 0.8333, 0.1788], ["C", 0.0, 0.0, 0.1788], ["C", 0.1667, 0.3333, 0.1788], ["C", 0.3333, 0.6667, 0.1788], ["C", 0.3333, 0.1667, 0.1788], ["C", 0.5, 0.5, 0.1788], ["C", 0.6667, 0.8333, 0.1788], ["C", 0.5, 1.0, 0.1788], ["C", 0.6667, 0.3333, 0.1788], ["C", 0.8333, 0.6667, 0.1788], ["C", 0.8333, 0.1667, 0.1788], ["Si", 1.0, 0.5, 0.2202], ["Si", 0.1667, 0.8333, 0.2202], ["Si", 0.0, 0.0, 0.2202], ["Si", 0.1667, 0.3333, 0.2202], ["Si", 0.3333, 0.6667, 0.2202], ["Si", 0.3333, 0.1667, 0.2202], ["Si", 0.5, 0.5, 0.2202], ["Si", 0.6667, 0.8333, 0.2202], ["Si", 0.5, 1.0, 0.2202], ["Si", 0.6667, 0.3333, 0.2202], ["Si", 0.8333, 0.6667, 0.2202], ["Si", 0.8333, 0.1667, 0.2202], ["C", 0.1667, 0.6667, 0.234], ["C", 0.3333, 0.0, 0.234], ["C", 0.1667, 0.1667, 0.234], ["C", 0.3333, 0.5, 0.234], ["C", 0.5, 0.8333, 0.234], ["C", 0.5, 0.3333, 0.234], ["C", 0.6667, 0.6667, 0.234], ["C", 0.8333, 0.0, 0.234], ["C", 0.6667, 0.1667, 0.234], ["C", 0.8333, 0.5, 0.234], ["C", 0.0, 0.8333, 0.234], ["C", 0.0, 0.3333, 0.234], ["H", 0.1667, 0.6667, 0.2574], ["H", 0.3333, 0.0, 0.2574], ["H", 0.1667, 0.1667, 0.2574], ["H", 0.3333, 0.5, 0.2574], ["H", 0.5, 0.8333, 0.2574], ["H", 0.5, 0.3333, 0.2574], ["H", 0.6667, 0.6667, 0.2574], ["H", 0.8333, 0.0, 0.2574], ["H", 0.6667, 0.1667, 0.2574], ["H", 0.8333, 0.5, 0.2574], ["H", 0.0, 0.8333, 0.2574], ["H", 0.0, 0.3333, 0.2574], ["Ge", 0.029, 0.0158, 0.6694], ["Hf", 0.9275, 0.9728, 0.7284], ["O", 0.0022, 0.2351, 0.866], ["O", 0.0087, 0.3519, 0.6887], ["Ge", 0.7078, 0.7543, 0.8659], ["O", 0.8002, 0.823, 0.7535], ["Hf", 0.8395, 0.5303, 0.8295], ["Hf", 0.0352, 0.34, 0.7298], ["Ge", 0.3191, 0.3149, 0.6622], ["O", 0.3899, 0.2763, 0.7872], ["O", 0.0115, 0.9996, 0.9635], ["O", 0.2444, 0.5139, 0.8709], ["O", 0.1962, 0.3229, 0.6347], ["O", 0.8745, 0.0156, 0.6857], ["O", 0.0904, 0.5042, 0.7583], ["N", 0.0709, 0.8926, 0.9044], ["Hf", 0.8659, 0.3546, 0.6627], ["O", 0.2119, 0.7178, 0.8986], ["O", 0.1745, 0.1736, 0.6835], ["O", 0.525, 0.0198, 0.9635], ["O", 0.8603, 0.1768, 0.9656], ["O", 0.9991, 0.9976, 0.6328], ["O", 0.6632, 0.3161, 0.6356], ["N", 0.0062, 0.8579, 0.6899], ["O", 0.6478, 0.117, 0.7829], ["O", 0.2857, 0.4376, 0.8174], ["Hf", 0.6162, 0.6465, 0.7411], ["O", 0.4717, 0.8062, 0.6826], ["Hf", 0.2889, 0.5454, 0.7772], ["O", 0.2187, 0.3585, 0.7508], ["O", 0.9765, 0.6803, 0.8014], ["O", 0.2258, 0.9669, 0.7953], ["O", 0.6829, 0.7422, 0.904], ["Hf", 0.2308, 0.3332, 0.8588], ["Hf", 0.209, 0.898, 0.7181], ["O", 0.1719, 0.821, 0.9632], ["Hf", 0.0081, 0.2273, 0.935], ["O", 0.5052, 0.6018, 0.7821], ["Hf", 0.9134, 0.5346, 0.7614], ["O", 0.4694, 0.1548, 0.8291], ["O", 0.6566, 0.9515, 0.7197], ["Ge", 0.6148, 0.4204, 0.8766], ["N", 0.1595, 0.1058, 0.8436], ["Ge", 0.9549, 0.7077, 0.6628], ["N", 0.2523, 0.8768, 0.8516], ["N", 0.1906, 0.2254, 0.9092], ["O", 0.1773, 0.3327, 0.9639], ["Ge", 0.9694, 0.0016, 0.8201], ["O", 0.6776, 0.8424, 0.9648], ["O", 0.667, 0.1884, 0.6863], ["Ge", 0.4626, 0.8321, 0.7217], ["Ge", 0.4868, 0.1579, 0.659], ["Ge", 0.1667, 0.7845, 0.7893], ["N", 0.3728, 0.0333, 0.914], ["Hf", 0.3756, 0.3451, 0.9364], ["O", 0.6551, 0.8383, 0.6372], ["Hf", 0.9177, 0.3498, 0.881], ["O", 0.55, 0.7039, 0.8447], ["O", 0.9968, 0.4905, 0.6336], ["N", 0.7254, 0.5951, 0.8591], ["N", 0.5382, 0.2311, 0.7439], ["O", 0.8927, 0.0283, 0.9158], ["Ge", 0.2421, 0.8969, 0.8901], ["O", 0.8219, 0.676, 0.6355], ["Hf", 0.1586, 0.6279, 0.9395], ["Hf", 0.5737, 0.2544, 0.7929], ["O", 0.8556, 0.5326, 0.6813], ["Hf", 0.6884, 0.0072, 0.6671], ["O", 0.646, 0.4667, 0.8076], ["O", 0.6629, 0.323, 0.9641], ["O", 0.3429, 0.673, 0.6349], ["O", 0.1477, 0.0464, 0.737], ["N", 0.4099, 0.9494, 0.7381], ["Hf", 0.6411, 0.3862, 0.7119], ["O", 0.8177, 0.397, 0.7951], ["N", 0.1211, 0.7908, 0.6377], ["O", 0.3181, 0.6561, 0.9637], ["O", 0.758, 0.5576, 0.7413], ["O", 0.9996, 0.5123, 0.9659], ["N", 0.8659, 0.9129, 0.853], ["O", 0.0965, 0.7518, 0.7526], ["O", 0.9082, 0.1398, 0.7424], ["Hf", 0.2002, 0.0009, 0.9403], ["O", 0.1871, 0.7281, 0.6955], ["Hf", 0.5095, 0.5283, 0.8218], ["O", 0.5519, 0.3544, 0.9119], ["Hf", 0.6633, 0.1256, 0.7419], ["O", 0.4912, 0.5036, 0.9642], ["N", 0.481, 0.3053, 0.6794], ["Hf", 0.2239, 0.6635, 0.8497], ["O", 0.4997, 0.5011, 0.6342], ["O", 0.6397, 0.6849, 0.698], ["N", 0.4967, 0.005, 0.6391], ["O", 0.4182, 0.6708, 0.7397], ["O", 0.443, 0.3788, 0.8598], ["Ge", 0.283, 0.0388, 0.8314], ["Hf", 0.3358, 0.2498, 0.7473], ["O", 0.8367, 0.6899, 0.9632], ["Hf", 0.583, 0.1722, 0.933], ["N", 0.252, 0.6881, 0.804], ["Hf", 0.5045, 0.6404, 0.6651], ["O", 0.3429, 0.4704, 0.6818], ["O", 0.4905, 0.4358, 0.7294], ["O", 0.8321, 0.35, 0.7344], ["O", 0.34, 0.0043, 0.6819], ["N", 0.8198, 0.1622, 0.6384], ["N", 0.3459, 0.1861, 0.9624], ["O", 0.0491, 0.4236, 0.9166], ["Hf", 0.2992, 0.8142, 0.6595], ["O", 0.7321, 0.3581, 0.8626], ["Hf", 0.8097, 0.8304, 0.9382], ["Hf", 0.0289, 0.0351, 0.8838], ["O", 0.3391, 0.1698, 0.6347], ["O", 0.0081, 0.5315, 0.8526], ["O", 0.7632, 0.22, 0.9094]]}, "definitions": "The barrier for holes is the channel's valence edge less the insulator's, and that for electrons is the insulator's conduction edge less the channel's. By our own rule, the glass's valence edge passes over one filled level for every 20 anions, which in oxides usually puts it 0.2 to 0.7 eV under the highest, and with nitrogen can put it further. Its conduction edge passes over up to as many empty levels that are spread over fewer than ten atoms.", "run_times": ["r²SCAN and HSE06 on the channel's crystal (8 atoms): 8 s on 16 vCPUs (Intel Xeon).", "melt, quench and vibrations of the glass with PET-MAD, 6 runs (104 atoms): 979 to 2,378 s each on 4 vCPUs (AMD EPYC, Intel Xeon).", "r²SCAN relaxation of the glass in the DFT code, 6 runs (104 atoms): 455 to 1,725 s each on 16 vCPUs (Intel Xeon).", "levels of the glass in the DFT code, once with HSE06 and twice with dielectric-dependent PBE0, 6 runs (104 atoms): 422 to 875 s each on 16 vCPUs (AMD EPYC, Intel Xeon).", "melt and quench of the insulator on the channel with PET-MAD, 10 runs (283 atoms): 790 to 2,731 s each on 16 vCPUs (AMD EPYC, Intel Xeon).", "r²SCAN relaxation of the stack in the DFT code, 10 runs (379 atoms): 293 to 1,492 s each on 16 vCPUs (Intel Xeon)."]}